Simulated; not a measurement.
{"formula": "La2BiCuSe5", "space_group": "Cmc2_1", "property": "band gap", "method": {"name": "HSE06, without phonons or spin–orbit coupling, but for the values that name the coupling", "program": "dft", "known_error": "In our tests on 56 compounds of Tl, Pb or Bi, HSE06 without spin–orbit coupling missed the measured gap by 0.5 eV on average, and was usually too wide."}, "notes": ["HSE06's band edges were sought on its k-mesh, at points where the ground state's bands lie at or near their edges, and where its own levels pointed to a narrower gap. So a place that symmetry doesn't fix is usually taken from those bands, and is only rough.", "The change that spin–orbit coupling makes to the gap is from HSE06 made self-consistent with it.", "The gap with the coupling is the one to compare with measurement.", "In our tests on 16 gaps under 4 eV, HSE06 with the coupling was 0.2 eV narrower than measured on average, and it can be 1 eV narrower in an ionic crystal.", "Coordinates of k are in the reciprocal axes of the conventional cell.", "The remaining notes are on the crystal's structure and ground state.", "The ground state's band edges weren't searched for again with spin–orbit coupling, so its gap with that may be too wide. The ground state's two gaps alone don't show whether spin–orbit coupling has inverted the bands."], "caution": "Some of these results are doubtful; see the notes after them.", "structure": {"cell": {"a": 4.146, "b": 17.677, "c": 12.364}, "sites": [["La", "4a", 0, 0.1154, 0], ["La", "4a", 0, 0.1157, 0.3782], ["Bi", "4a", 0, 0.1867, 0.6845], ["Cu", "4a", 0, 0.4971, 0.7002], ["Se", "4a", 0, 0.0353, 0.6198], ["Se", "4a", 0, 0.2943, 0.0215], ["Se", "4a", 0, 0.297, 0.3534], ["Se", "4a", 0, 0.3553, 0.6859], ["Se", "4a", 0, 0.4926, 0.3939]], "relaxed_in": "r²SCAN+rVV10", "starting_structure": "a calculated one from the Alexandria database"}, "values": {"band_gap_eV": 1.16, "gap_type": "indirect", "valence_top_at": "near k = (0, 0.74, 0)", "conduction_bottom_at": "near k = (0, 0.5, 0)", "least_direct_gap_eV": 1.2, "least_direct_gap_at": "near k = (0, 0.5, 0)", "band_gap_with_spin_orbit_eV": 0.52, "least_direct_gap_with_spin_orbit_eV": 0.55}, "ground_state": {"method": "r²SCAN+rVV10", "program": "dft", "energy_above_hull_meV_per_atom": 13, "band_gap_eV": 0.72, "band_gap_with_spin_orbit_eV": 0.21, "magnetic_order": "none"}, "notes_on_the_results": {"notes": ["At their nearest, the two edges' k-points lie 0.09 Å⁻¹ apart.", "In so narrow a gap the coupling may have inverted the bands, which this calculation doesn't check."]}, "run_times": {"this_property": ["HSE06 single point with band energies (18 atoms, 60 k-points, bands at 4 k-points): 57 s on 32 vCPUs (AMD EPYC).", "HSE06 single point with band energies, 2 runs (18 atoms, bands at 5 k-points): 33 s (10 k-points) and 48 s (20 k-points) on 16 vCPUs (AMD EPYC).", "HSE06 single point (18 atoms, 60 k-points): 49 s on 32 vCPUs (AMD EPYC).", "HSE06 single point, 2 runs (18 atoms): 25 s (10 k-points) and 38 s (20 k-points) on 16 vCPUs (AMD EPYC).", "HSE06+SOC single point with band energies, 4 runs (18 atoms, 20 k-points): from 4.3 min (bands at 2 k-points) to 14 min (bands at 10 k-points) on 32 vCPUs (AMD EPYC), summing to 37 min.", "Together these used 21 vCPU-hours."]}}